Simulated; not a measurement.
{"formula": "SrRhCu3", "space_group": "Cmcm", "property": "Bader charges", "method": {"name": "r²SCAN, with Bader's analysis of the density", "program": "our DFT code", "known_error": "In our tests on over 100 crystals, our DFT code's and VASP's mean charges of an element differed by 0.01 e in the median, and by about 0.3 e at most, in perchlorates, where our DFT code's match a calculation with all the electrons."}, "notes": ["A Bader charge is not an oxidation state: in a salt it's usually smaller, and in an alloy it also counts how the atoms share the space.", "Our own script averages the atoms' charges, and gives any maximum of the density on a bond between two like atoms of a non-metal or metalloid to those atoms.", "Electrons between the atoms, as in an electride, count as an atom's unless the density has a maximum there."], "caution": "The crystal's structure or ground state is in some doubt; see the notes after the results.", "values": {"mean_charges_e": {"Sr": 1.32, "Rh": -0.62, "Cu": -0.23}, "mean_basin_volumes_Å3": {"Sr": 17.7, "Rh": 19.3, "Cu": 16.0}}, "structure": {"cell": {"a": 5.665, "b": 11.975, "c": 5.02}, "sites": [["Sr", "4c", 0, 0.3977, 0.25], ["Rh", "4a", 0, 0, 0], ["Cu", "4c", 0, 0.8089, 0.25], ["Cu", "8g", 0.2147, 0.1583, 0.25]], "relaxed_in": "r²SCAN", "starting_structure": "a calculated one from the Alexandria database"}, "ground_state": {"method": "r²SCAN", "program": "our DFT code", "energy_above_hull_meV_per_atom": 138, "magnetic_order": "antiferromagnetic"}, "notes_on_the_results": {"notes": ["The remaining notes are on the crystal's structure and ground state.", "DFT often gives a metal weak moments that the real one lacks, so this one's may not be real.", "The ground state leaves out spin–orbit coupling, which is strong on Rh, and can change or remove the moments, and with them the order and any gap."]}, "run_times": {"this_property": ["Our DFT code, r²SCAN single point with Bader charges (20 atoms, 252 k-points, spin-polarised): 2.0 min on 16 vCPUs (Intel Xeon)."]}}